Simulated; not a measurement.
{"formula": "Rh4Zn3Sn", "space_group": "P4/mmm", "property": "Bader charges", "method": {"name": "r²SCAN, with Bader's analysis of the density", "program": "our DFT code", "known_error": "In our tests on over 100 crystals, our DFT code's and VASP's mean charges of an element differed by 0.01 e in the median, and by about 0.3 e at most, in perchlorates, where our DFT code's match a calculation with all the electrons."}, "notes": ["A Bader charge is not an oxidation state: in a salt it's usually smaller, and in an alloy it also counts how the atoms share the space.", "Our own script averages the atoms' charges, and gives any maximum of the density on a bond between two like atoms of a non-metal or metalloid to those atoms.", "Electrons between the atoms, as in an electride, count as an atom's unless the density has a maximum there.", "The values leave out spin–orbit coupling."], "structure": {"cell": {"a": 4.308, "c": 6.068}, "sites": [["Rh", "4i", 0, 0.5, 0.244], ["Zn", "1a", 0, 0, 0], ["Zn", "1b", 0, 0, 0.5], ["Zn", "1c", 0.5, 0.5, 0], ["Sn", "1d", 0.5, 0.5, 0.5]], "relaxed_in": "r²SCAN", "starting_structure": "a calculated one from the Open Quantum Materials Database"}, "values": {"mean_charges_e": {"Rh": -0.57, "Zn": 0.48, "Sn": 0.82}, "mean_basin_volumes_Å3": {"Rh": 16.6, "Zn": 10.7, "Sn": 14.1}}, "ground_state": {"method": "r²SCAN", "program": "our DFT code", "energy_above_hull_meV_per_atom": 0, "magnetic_order": "none"}, "run_times": {"this_property": ["Our DFT code, r²SCAN single point with Bader charges (8 atoms, 768 k-points): 16 s on 4 vCPUs (AMD EPYC)."]}}